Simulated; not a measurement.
{"material": "amorphous In₄₅Ga₂₈Ge₂₇ oxide", "family": "amorphous oxide semiconductors", "design": {"base": "In", "second": "Ge", "second_percent": 27, "third": "Ga", "third_percent": 28, "fourth": null, "fourth_percent": 0}, "nominal_atomic_percent": {"Ga": 10.63, "Ge": 10.25, "In": 17.08, "O": 62.05}, "method": "One cell of this glass, which learned potentials quenched from the melt and DFT then relaxed. One cell's values scatter about the glass's. Springs kept the hot anions from pairing. So fast a quench leaves more disorder than a real glass has, and the composition may really crystallise or unmix. VASP then calculated the cells in r²SCAN+rVV10 at one k-point, without spin. A cell counts as relaxed if no force is over 0.15 eV/Å. A learned potential proposes how the ions follow a strain or a field, and directions in which it slides are pinned. That can leave one cell's modulus a fifth too high. The moduli are Voigt's averages, an upper bound. Neighbours are counted within 1.32 times the cation's usual distance to its three nearest anions, and their means are over the cations. The mean bond length averages each kind of bond's median. The formation energy is from the elements' crystals and molecules, whose runs had their own cutoff and k-meshes, with no correction. The electrons' responses are plain r²SCAN's. The spectrum is of independent electrons on a finer mesh, with the empty bands raised by HSE06's shift. Tauc's line is fitted where α is 30,000 to 200,000 per cm, and no gap is given where it ends well below the cells' lowest transitions. The index is at 633 nm, from ε∞ in a finite field, with that spectrum's dispersion.", "check_against_measurements": {"summary": "Against measurements on dense films and bulk glasses of oxides and oxynitrides, this method's mean error, and its root-mean-square error in a change, were: density 1% low and 5% (45 cases); Young's modulus 18% low and 21% (29 cases); index 1% high and 3% (34 cases); dielectric constant κ 3% low and 37% (76 cases); Tauc gap 13% low and 23% (31 cases, and 1 with no value). Over amorphous materials of all sorts, they were 1% high and 2% for 50 bond lengths, and 1% high and 13% for 53 coordination numbers. No formation energy or thermal conductivity was compared.", "properties": {"density": {"bar": "met", "least_change_taken_as_resolved": "12%"}, "Young's modulus": {"bar": "missed, with an error in a change of 21% (23% among films), against a bar of 11% and 64% for predicting no change", "least_change_taken_as_resolved": "26%"}, "refractive index": {"bar": "missed, with an error in a change of 4.1% among films, against a bar of 3.5% and 19% for predicting no change", "least_change_taken_as_resolved": "7%"}, "dielectric constant κ": {"bar": "missed, with an error in a change of 37% (45% among films), against a bar of 15% and 90% for predicting no change", "least_change_taken_as_resolved": "57%"}, "mean bond length": {"bar": "missed, with an error in a change of 2.7% among films, against a bar of 2% and 22% for predicting no change", "least_change_taken_as_resolved": "4%"}, "mean coordination number": {"bar": "missed, with an error in a change of 13% (15% among films), against a bar of 10% and 69% for predicting no change", "least_change_taken_as_resolved": "17%"}}}, "atoms_in_the_cell": {"Ga": 10, "Ge": 11, "In": 18, "O": 64}, "density_g_per_cm3": 5.719, "youngs_modulus_gpa": 107.265, "mean_coordination": 5.103, "mean_bond_length_angstrom": 1.999, "formation_energy_ev_per_atom": -1.834, "static_dielectric_constant": 11.547, "refractive_index": 1.946, "bulk_modulus_gpa": 94.067, "shear_modulus_gpa": 40.942, "electronic_dielectric_constant": 3.645, "hse06_gap_between_levels_at_gamma_ev": 2.834, "failures": [], "structure_from_the_learned_potential": {"cubic_cell_side_angstrom": 11.034, "positions_angstrom": {"Ga": [[2.28, 11.011, 3.945], [2.966, 1.489, 7.117], [2.295, 8.041, 1.659], [3.446, 2.363, 10.408], [7.664, 6.603, 1.272], [0.871, 2.961, 5.143], [6.993, 5.55, 6.516], [4.218, 7.562, 5.689], [7.663, 8.555, 9.415], [0.462, 8.658, 4.121]], "Ge": [[9.259, 5.739, 8.746], [6.22, 0.426, 3.801], [4.895, 4.206, 1.643], [9.007, 10.974, 10.833], [2.574, 9.338, 7.819], [6.216, 1.369, 0.859], [8.694, 10.442, 6.927], [8.504, 3.569, 1.726], [9.211, 7.477, 6.368], [0.194, 0.3, 8.497], [4.381, 8.497, 10.26]], "In": [[3.643, 4.971, 7.325], [5.931, 0.166, 9.011], [10.678, 6.313, 1.145], [8.855, 2.368, 8.175], [1.028, 3.066, 1.845], [0.824, 3.627, 8.523], [10.051, 0.765, 3.199], [5.987, 5.505, 9.867], [5.781, 2.635, 7.166], [2.495, 5.778, 10.73], [5.143, 8.955, 2.657], [8.153, 2.647, 4.764], [8.253, 8.657, 3.583], [3.998, 2.554, 4.212], [0.958, 6.348, 6.765], [10.963, 8.426, 9.598], [2.712, 5.851, 3.589], [1.178, 11.033, 0.866]], "O": [[5.875, 9.178, 9.713], [10.769, 7.56, 5.491], [8.874, 7.735, 8.146], [7.953, 6.678, 5.441], [3.177, 6.368, 1.603], [5.978, 0.038, 2.048], [9.694, 0.933, 9.547], [6.114, 5.233, 0.943], [8.826, 5.083, 0.89], [1.985, 5.398, 8.676], [4.65, 0.841, 7.496], [7.545, 2.542, 0.65], [7.272, 0.146, 10.89], [3.943, 8.888, 6.879], [10.014, 2.692, 1.952], [5.988, 1.853, 4.85], [6.947, 2.001, 8.726], [5.281, 6.23, 6.523], [4.233, 6.796, 9.845], [0.9, 4.743, 0.636], [1.95, 1.856, 0.351], [6.764, 7.732, 2.445], [9.827, 4.015, 9.006], [4.026, 8.821, 0.906], [1.198, 7.638, 0.158], [7.294, 7.062, 10.506], [4.919, 1.246, 10.61], [1.683, 9.67, 4.987], [7.426, 3.753, 6.379], [7.764, 3.973, 3.235], [9.217, 7.395, 2.05], [7.987, 0.889, 3.558], [10.302, 10.113, 7.614], [10.066, 9.704, 3.582], [5.213, 2.496, 1.945], [4.051, 0.482, 3.762], [9.978, 5.858, 7.112], [3.983, 3.223, 6.239], [0.711, 10.39, 9.93], [1.116, 4.186, 6.491], [10.262, 2.312, 4.717], [10.249, 6.493, 9.972], [4.017, 7.716, 3.902], [1.875, 10.973, 7.639], [2.776, 6.263, 5.761], [10.08, 0.064, 1.151], [0.035, 1.864, 7.709], [5.05, 4.187, 8.614], [3.775, 4.029, 0.215], [8.6, 9.124, 5.77], [1.114, 1.076, 2.859], [2.176, 1.595, 5.386], [4.363, 4.48, 3.306], [1.768, 3.841, 3.679], [1.963, 9.753, 2.246], [1.079, 7.231, 3.016], [6.345, 9.754, 4.246], [7.512, 10.056, 8.152], [3.218, 9.518, 9.461], [1.293, 8.12, 7.973], [2.63, 2.501, 8.729], [7.544, 5.465, 8.373], [9.122, 9.262, 10.378], [8.457, 1.065, 6.483]]}}, "structure_relaxed_by_dft": {"cubic_cell_side_angstrom": 11.002, "positions_angstrom": {"Ga": [[2.272, 10.99, 3.975], [2.954, 1.499, 7.087], [2.305, 8.014, 1.669], [3.449, 2.381, 10.36], [7.646, 6.611, 1.262], [0.857, 2.954, 5.127], [6.994, 5.507, 6.506], [4.241, 7.53, 5.673], [7.635, 8.528, 9.376], [0.474, 8.638, 4.113]], "Ge": [[9.22, 5.732, 8.758], [6.149, 0.425, 3.809], [4.889, 4.224, 1.667], [8.998, 10.949, 10.791], [2.572, 9.327, 7.756], [6.189, 1.363, 0.866], [8.664, 10.397, 6.884], [8.467, 3.575, 1.705], [9.189, 7.412, 6.337], [0.183, 0.316, 8.451], [4.35, 8.468, 10.21]], "In": [[3.637, 4.953, 7.324], [5.911, 0.156, 8.987], [10.652, 6.316, 1.154], [8.816, 2.394, 8.12], [1.019, 3.061, 1.832], [0.797, 3.627, 8.521], [10.008, 0.769, 3.167], [5.97, 5.451, 9.852], [5.764, 2.612, 7.136], [2.488, 5.765, 10.699], [5.116, 8.938, 2.642], [8.114, 2.633, 4.728], [8.225, 8.639, 3.585], [3.981, 2.576, 4.192], [0.96, 6.317, 6.752], [10.961, 8.419, 9.571], [2.702, 5.833, 3.596], [1.214, 10.998, 0.863]], "O": [[5.858, 9.154, 9.712], [10.749, 7.506, 5.459], [8.808, 7.666, 8.111], [7.949, 6.598, 5.387], [3.194, 6.329, 1.606], [5.914, 0.025, 2.043], [9.66, 0.946, 9.493], [6.113, 5.239, 0.96], [8.816, 5.093, 0.883], [1.975, 5.391, 8.654], [4.629, 0.822, 7.47], [7.479, 2.58, 0.623], [7.264, 0.148, 10.882], [3.974, 8.857, 6.872], [9.972, 2.679, 1.923], [5.972, 1.874, 4.855], [6.928, 1.974, 8.694], [5.285, 6.191, 6.523], [4.224, 6.763, 9.795], [0.892, 4.736, 0.632], [1.948, 1.866, 0.333], [6.734, 7.725, 2.433], [9.789, 4.005, 9.032], [4.0, 8.794, 0.894], [1.223, 7.63, 0.158], [7.289, 7.024, 10.456], [4.897, 1.239, 10.581], [1.708, 9.618, 5.021], [7.448, 3.709, 6.386], [7.727, 3.98, 3.22], [9.202, 7.414, 2.057], [7.928, 0.884, 3.506], [10.271, 10.071, 7.58], [10.041, 9.696, 3.6], [5.179, 2.498, 1.961], [4.065, 0.485, 3.796], [9.952, 5.811, 7.11], [3.958, 3.215, 6.221], [0.709, 10.388, 9.9], [1.12, 4.17, 6.48], [10.218, 2.319, 4.68], [10.241, 6.497, 9.958], [4.005, 7.691, 3.881], [1.857, 10.96, 7.6], [2.784, 6.246, 5.756], [10.079, 0.051, 1.141], [0.017, 1.882, 7.646], [5.015, 4.121, 8.618], [3.78, 4.036, 0.222], [8.558, 9.053, 5.75], [1.122, 1.082, 2.851], [2.157, 1.579, 5.353], [4.377, 4.5, 3.338], [1.777, 3.83, 3.665], [1.965, 9.727, 2.283], [1.07, 7.195, 3.008], [6.31, 9.719, 4.259], [7.479, 10.018, 8.111], [3.199, 9.508, 9.414], [1.295, 8.101, 7.932], [2.6, 2.508, 8.695], [7.513, 5.391, 8.367], [9.107, 9.237, 10.324], [8.433, 1.051, 6.43]]}}, "run_times": ["melt and quench on the learned potential PET-MAD-S 1.6 (with VASP's single points, to correct its pressure), 6 runs (100 to 103 atoms): 2,667 to 5,198 s each on 16 vCPUs (AMD EPYC, Intel Xeon).", "r²SCAN+rVV10 relaxation in VASP, 6 runs (100 to 103 atoms): 928 to 9,977 s each on 16 vCPUs (AMD EPYC).", "r²SCAN response to a field in VASP, 4 runs (100 to 103 atoms): 2,188 to 3,995 s each on 16 vCPUs (AMD EPYC, Intel Xeon).", "r²SCAN+rVV10 force constants in VASP, 4 runs (100 to 103 atoms): 1,506 to 2,452 s each on 16 vCPUs (AMD EPYC, Intel Xeon).", "r²SCAN+rVV10 elastic constants in VASP, 6 runs (100 to 103 atoms): 2,575 to 3,350 s each on 16 vCPUs (AMD EPYC, Intel Xeon).", "HSE06 levels in VASP, 4 runs (100 to 103 atoms): 268 to 389 s each on 16 vCPUs (AMD EPYC, Intel Xeon).", "r²SCAN optical spectrum in VASP, 4 runs (100 to 103 atoms): 1,466 to 2,544 s each on 16 vCPUs (AMD EPYC, Intel Xeon)."]}